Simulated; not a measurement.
{"formula": "TiAu", "space_group": "P4/mmm", "property": "orbital make-up of the electronic states", "method": {"name": "r²SCAN, with Löwdin's projections of the states", "program": "our DFT code", "known_error": "In our tests on 61 crystals, our DFT code and VASP agreed within 0.05 eV on a centre and 1 point on a share nine times in ten, but another choice of orbitals often changes a share by 10 to 60% of itself, and typically moves a centre by 0.1 eV, or by 0.3 for an early metal's d and 0.7 for a metal's p."}, "notes": ["Our DFT code projects the states on free atoms' orbitals, made orthogonal by Löwdin's method, and our own script averages over energy, so counts and shares are approximate.", "A shell's centre is the mean energy of the middle 80% of its filled states, over all its element's atoms, and its marks are the means around their 10% and 90% points. Its count includes its share of the bonds, so a formally empty shell has one too.", "Energies are from the Fermi level, and states are counted down to −12 eV, or −17 for Ti 3d. A shell may have gaps between its marks, so its centre is a mean and needn't be a level. Weight in a distant band can pull a mark far out, and the centre too.", "Densities of states are of both spins, and are converged to about 5%, except beside narrow peaks and in dips. Those at the Fermi level are averaged over about 0.1 eV, so beside a steep edge they take in its tail.", "The rest of the states lies in shells that aren't named, such as most elements' outer s, or in no orbital, as between the atoms. Most metals' empty p shells aren't projected on, so their neighbours' counts and shares take in part of that weight.", "These states are calculated without spin–orbit coupling, which would split Au 5d.", "The remaining notes are on the crystal's structure and ground state.", "r²SCAN can give a metal moments that are too large, or that the real one lacks, and can choose the wrong order."], "caution": "The crystal's structure or ground state is in some doubt; see the notes after the results.", "structure": {"cell": {"a": 2.93, "c": 3.938}, "sites": [["Ti", "1a", 0, 0, 0], ["Au", "1d", 0.5, 0.5, 0.5]], "relaxed_in": "r²SCAN", "starting_structure": "a calculated one from the Materials Project"}, "values": {"filled_shells": {"Ti 3d": {"electrons_per_atom": 2.9, "centre_eV": -1.7, "lower_mark_eV": -5.6, "upper_mark_eV": -0.2}, "Au 5d": {"electrons_per_atom": 9.6, "centre_eV": -5.25, "lower_mark_eV": -6.4, "upper_mark_eV": -3.6}}, "states_at_the_fermi_level_per_eV_per_atom": 0.75, "mean_states_per_eV_per_atom_in_ranges_from_the_fermi_level": {"−1.5 to 0 eV": 0.88, "−0.3 to 0 eV": 0.8, "0 to 0.3 eV": 0.71, "0 to 1.5 eV": 0.95}, "shares_at_the_fermi_level_percent": {"Ti 3d": 74, "Au 5d": 9, "the rest": 17}, "states_at_the_fermi_level_per_eV_per_atom_of_its_element": {"Ti 3d": 1.1, "Au 5d": 0.14}}, "ground_state": {"method": "r²SCAN", "program": "our DFT code", "energy_above_hull_meV_per_atom": 47, "magnetic_order": "antiferromagnetic"}, "notes_on_the_results": {"notes": ["Within 1.5 eV of the Fermi level the density of states, per eV and atom and averaged over about 0.1 eV, is highest (1.37) at +0.85 eV. Within 1.5 eV of the Fermi level it is lowest (0.62) at the lower end of that range.", "The remaining notes are on the crystal's structure and ground state.", "The crystal's relaxation began in space group Pm-3m with 2 atoms in the primitive cell, and didn't keep that symmetry.", "The crystal lies 47 meV per atom above another structure of this formula, one from the Materials Project in space group Pmma.", "Against the structure on which the magnetic orders were first compared, the lowest one's relaxation strains the crystal by up to 19.0%."]}, "run_times": {"this_property": ["Our DFT code, r²SCAN single point with density of states (4 atoms, 720 k-points, 4,356-point k-mesh for the density of states, spin-polarised): 52 s on 4 vCPUs (Intel Xeon)."]}}